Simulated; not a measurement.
{"material": "amorphous Ta₀.₈Zr₀.₂O₂.₄ on SiGe₃", "family": "amorphous insulators on silicon, germanium and other cubic channels", "design": {"channel": "SiGe3", "host": "Ta", "guest": "Zr", "share": 0.2, "nitrogen": 0}, "what": "one cell of amorphous Ta₀.₈Zr₀.₂O₂.₄", "formula": "Ta24Zr6O72", "method": "Quenched from the melt with the learned potential PET-MAD, which also gave the vibrations, and relaxed with its cell in r²SCAN (our DFT code). The gap with vibrations is from one snapshot, so its difference from the gap at rest is noisy. A gap is at Γ. It passes over one filled level for every 20 anions, and up to as many empty ones that are spread over fewer than ten atoms. The optical permittivity is from r²SCAN in VASP.", "check_against_measurements": {"summary": "This method failed its check, against internal photoemission from one group on 12 channels and photoemission from seven groups on silicon. Between channels, a change in the insulator's conduction edge over the channel's valence edge was 0.68 eV off (root mean square), where 0.5 was allowed and predicting no change gives 0.70. A change of insulator was 0.69 eV off for electrons, against 0.64, and 0.87 for holes, against 0.92. Without silica, both were about twice as far off as predicting no change. Against internal photoemission, the conduction edges of insulators other than silica lay 0.5 eV too low on silicon, on average, and 0.5 eV too high on germanium. Barriers for holes were 0.7 eV too high on average, and Al₂O₃'s and HfO₂'s on silicon 0.9 to 2.3 eV too high. Nine of the alloy channels weren't compared, SiGe among them. The channel's gap, which the barrier for electrons subtracts, is unchecked, as are the density, the permittivity and the bonds.", "properties": {}}, "caveats": ["By our own rule, a cell is partly crystallised if its cations' strongest Bragg peak is over half a perfect crystal's. Glassy ones have 0.15 to 0.4 of it, and some lie between.", "The hybrid's gaps of these glasses can miss those of real films by about 2 eV either way. Silica's is 9.9 eV against a measured 8.9 (Afanas'ev and Stesmans, 2000)."], "quench_ps": 13.8, "partly_crystallised": false, "density_g_cm3": 6.747, "optical_permittivity_zz": 4.056, "gap_ev": {"r2scan": 4.056, "hse06": 5.139, "dielectric_dependent_pbe0": 5.876, "dielectric_dependent_pbe0_with_vibrations": 5.586}, "cations": {"Ta": {"anions_around": 5.583, "median_bond_angstrom": 1.938}, "Zr": {"anions_around": 6.667, "median_bond_angstrom": 2.147}}, "largest_force_left_ev_angstrom": 0.191, "structure_from_learned_potential": {"lattice_angstrom": [[11.501, 0.0, 0.0], [0.0, 11.501, 0.0], [0.0, 0.0, 11.501]], "sites_fractional": [["Ta", 0.0479, 0.5544, 0.108], ["O", 0.898, 0.8734, 0.9153], ["Ta", 0.925, 0.5005, 0.5125], ["O", 0.7346, 0.9233, 0.5688], ["Zr", 0.8033, 0.2063, 0.4138], ["O", 0.7625, 0.3129, 0.2475], ["O", 0.1978, 0.0046, 0.8479], ["Ta", 0.6032, 0.6932, 0.7058], ["O", 0.5398, 0.7081, 0.9026], ["O", 0.3119, 0.1356, 0.6443], ["O", 0.1984, 0.9415, 0.5854], ["Ta", 0.8144, 0.7837, 0.5003], ["O", 0.4244, 0.9836, 0.4738], ["O", 0.9935, 0.0102, 0.7042], ["O", 0.6729, 0.5614, 0.7883], ["Ta", 0.4633, 0.3264, 0.8791], ["Zr", 0.7217, 0.9649, 0.2432], ["Ta", 0.9332, 0.0819, 0.1214], ["Ta", 0.0341, 0.9463, 0.8417], ["Ta", 0.6642, 0.1145, 0.9417], ["O", 0.8514, 0.6242, 0.4375], ["O", 0.1944, 0.5578, 0.7537], ["O", 0.3691, 0.5315, 0.3059], ["O", 0.5308, 0.9765, 0.2272], ["O", 0.8988, 0.3551, 0.4421], ["O", 0.902, 0.9154, 0.1521], ["O", 0.2491, 0.3599, 0.6093], ["O", 0.0799, 0.5111, 0.4667], ["O", 0.9839, 0.6118, 0.6407], ["Ta", 0.2232, 0.5057, 0.3755], ["O", 0.0047, 0.4511, 0.8146], ["O", 0.5147, 0.4547, 0.9625], ["Zr", 0.5618, 0.3127, 0.5772], ["Ta", 0.2615, 0.2375, 0.5107], ["O", 0.9002, 0.6431, 0.8545], ["O", 0.3928, 0.8462, 0.0165], ["O", 0.5425, 0.0076, 0.9398], ["Ta", 0.6784, 0.0375, 0.664], ["Ta", 0.79, 0.354, 0.0795], ["O", 0.2472, 0.0801, 0.0992], ["Ta", 0.4775, 0.8646, 0.8814], ["O", 0.5216, 0.0431, 0.6727], ["O", 0.8438, 0.0999, 0.2665], ["Ta", 0.4704, 0.611, 0.4255], ["O", 0.304, 0.5879, 0.5057], ["O", 0.6124, 0.8498, 0.7606], ["O", 0.0647, 0.1179, 0.2066], ["O", 0.6589, 0.252, 0.0378], ["O", 0.4484, 0.6293, 0.7217], ["Ta", 0.5914, 0.5961, 0.0198], ["O", 0.556, 0.6965, 0.5447], ["O", 0.3117, 0.4103, 0.8515], ["O", 0.1222, 0.157, 0.5175], ["O", 0.1384, 0.416, 0.0555], ["O", 0.6969, 0.8412, 0.1151], ["Zr", 0.3475, 0.5028, 0.6705], ["O", 0.9632, 0.6989, 0.1075], ["O", 0.0933, 0.7996, 0.7968], ["O", 0.6558, 0.093, 0.374], ["Ta", 0.2164, 0.1287, 0.9496], ["Ta", 0.84, 0.7911, 0.0471], ["O", 0.1362, 0.5681, 0.2445], ["O", 0.4852, 0.4655, 0.5339], ["O", 0.9077, 0.0911, 0.4934], ["O", 0.2807, 0.8921, 0.2314], ["O", 0.6572, 0.4658, 0.1313], ["O", 0.7899, 0.4031, 0.9177], ["O", 0.3756, 0.8819, 0.7575], ["Ta", 0.8286, 0.5049, 0.7982], ["O", 0.1083, 0.5963, 0.9528], ["Ta", 0.1505, 0.4251, 0.8927], ["Ta", 0.0543, 0.6412, 0.7811], ["O", 0.1335, 0.2579, 0.8925], ["Ta", 0.6156, 0.3885, 0.2811], ["O", 0.5066, 0.2719, 0.2647], ["Ta", 0.1997, 0.03, 0.2599], ["O", 0.9583, 0.8498, 0.5243], ["O", 0.2329, 0.3457, 0.3788], ["O", 0.7588, 0.7064, 0.6359], ["Zr", 0.4386, 0.8294, 0.1913], ["O", 0.4477, 0.7507, 0.3449], ["O", 0.4433, 0.2262, 0.49], ["Zr", 0.4858, 0.1048, 0.3519], ["O", 0.702, 0.1831, 0.5881], ["O", 0.8302, 0.443, 0.6463], ["O", 0.5943, 0.5408, 0.343], ["O", 0.5062, 0.6683, 0.1289], ["O", 0.7607, 0.0525, 0.0578], ["O", 0.913, 0.4674, 0.1215], ["O", 0.4744, 0.375, 0.7224], ["Ta", 0.0424, 0.0033, 0.5262], ["O", 0.0334, 0.0525, 0.9796], ["O", 0.2959, 0.1267, 0.3446], ["Ta", 0.3526, 0.9834, 0.6198], ["O", 0.8999, 0.2349, 0.0625], ["O", 0.7453, 0.651, 0.0162], ["O", 0.5864, 0.2271, 0.8317], ["O", 0.7536, 0.0638, 0.8116], ["O", 0.0966, 0.968, 0.3731], ["O", 0.7538, 0.8402, 0.3575], ["O", 0.6635, 0.34, 0.4367], ["O", 0.3649, 0.1999, 0.931]]}, "structure_after_r2scan": {"lattice_angstrom": [[11.826, -0.364, 0.416], [-0.364, 11.153, 0.137], [0.416, 0.137, 11.302]], "sites_fractional": [["Ta", 0.0508, 0.5662, 0.1261], ["O", 0.8927, 0.8803, 0.8917], ["Ta", 0.9292, 0.4966, 0.5377], ["O", 0.7271, 0.9213, 0.5701], ["Zr", 0.7912, 0.2096, 0.4044], ["O", 0.7643, 0.3161, 0.24], ["O", 0.1926, 0.0288, 0.8267], ["Ta", 0.6058, 0.6964, 0.7197], ["O", 0.5137, 0.6961, 0.8855], ["O", 0.2982, 0.1476, 0.6252], ["O", 0.1787, 0.9427, 0.5831], ["Ta", 0.8053, 0.7809, 0.505], ["O", 0.407, 0.9749, 0.4868], ["O", 0.9879, 0.032, 0.6849], ["O", 0.6434, 0.5521, 0.801], ["Ta", 0.443, 0.3089, 0.8907], ["Zr", 0.7165, 0.9482, 0.2346], ["Ta", 0.9401, 0.0911, 0.1173], ["Ta", 0.0306, 0.9542, 0.8169], ["Ta", 0.6598, 0.1031, 0.9534], ["O", 0.8603, 0.6213, 0.4669], ["O", 0.2248, 0.6014, 0.7229], ["O", 0.2996, 0.6511, 0.273], ["O", 0.5434, 0.94, 0.2212], ["O", 0.8911, 0.3602, 0.4543], ["O", 0.9145, 0.9231, 0.1232], ["O", 0.2551, 0.3684, 0.5895], ["O", 0.0917, 0.5225, 0.5027], ["O", 0.9734, 0.6143, 0.6845], ["Ta", 0.2176, 0.5384, 0.3841], ["O", 0.0504, 0.456, 0.8304], ["O", 0.5001, 0.4369, 0.9774], ["Zr", 0.5456, 0.2716, 0.5777], ["Ta", 0.2707, 0.248, 0.4786], ["O", 0.9326, 0.6514, 0.8986], ["O", 0.3746, 0.812, 0.0356], ["O", 0.5369, 0.9858, 0.9608], ["Ta", 0.661, 0.0315, 0.6673], ["Ta", 0.8027, 0.3616, 0.0621], ["O", 0.2305, 0.9893, 0.0795], ["Ta", 0.4535, 0.8543, 0.895], ["O", 0.5136, 0.0808, 0.6593], ["O", 0.8503, 0.1003, 0.2612], ["Ta", 0.5073, 0.6104, 0.466], ["O", 0.3382, 0.5815, 0.4916], ["O", 0.5902, 0.8665, 0.7549], ["O", 0.0934, 0.1295, 0.1544], ["O", 0.6782, 0.25, 0.0337], ["O", 0.4646, 0.6463, 0.6557], ["Ta", 0.5965, 0.5782, 0.0041], ["O", 0.6425, 0.6851, 0.5381], ["O", 0.3133, 0.4319, 0.8579], ["O", 0.1297, 0.1642, 0.4859], ["O", 0.1386, 0.4228, 0.0954], ["O", 0.7283, 0.7976, 0.1299], ["Zr", 0.3509, 0.4877, 0.6708], ["O", 0.9719, 0.7111, 0.1163], ["O", 0.1, 0.8087, 0.7996], ["O", 0.6447, 0.0792, 0.3647], ["Ta", 0.1885, 0.1075, 0.9704], ["Ta", 0.8588, 0.7779, 0.0309], ["O", 0.093, 0.5698, 0.2793], ["O", 0.5021, 0.4493, 0.5557], ["O", 0.9083, 0.0999, 0.4751], ["O", 0.3242, 0.9201, 0.2712], ["O", 0.6676, 0.4724, 0.1206], ["O", 0.801, 0.4426, 0.9144], ["O", 0.3612, 0.8925, 0.7735], ["Ta", 0.8226, 0.5758, 0.7982], ["O", 0.1379, 0.6073, 0.9666], ["Ta", 0.1621, 0.4202, 0.9296], ["Ta", 0.0862, 0.6367, 0.7976], ["O", 0.1313, 0.2563, 0.9232], ["Ta", 0.6114, 0.3714, 0.2709], ["O", 0.518, 0.2425, 0.2384], ["Ta", 0.2086, 0.0235, 0.2474], ["O", 0.9477, 0.8545, 0.5262], ["O", 0.2553, 0.3827, 0.3578], ["O", 0.7741, 0.7154, 0.696], ["Zr", 0.4184, 0.7762, 0.2123], ["O", 0.4944, 0.7412, 0.366], ["O", 0.4376, 0.2228, 0.4593], ["Zr", 0.4751, 0.0664, 0.3348], ["O", 0.7053, 0.1812, 0.5834], ["O", 0.8272, 0.456, 0.6738], ["O", 0.5463, 0.511, 0.3351], ["O", 0.5195, 0.6561, 0.1174], ["O", 0.7511, 0.0389, 0.0657], ["O", 0.9164, 0.4747, 0.1229], ["O", 0.4453, 0.3298, 0.7259], ["Ta", 0.0291, 0.0149, 0.5118], ["O", 0.0219, 0.0527, 0.9563], ["O", 0.2981, 0.1443, 0.3142], ["Ta", 0.3206, 0.9874, 0.6303], ["O", 0.9049, 0.2393, 0.0407], ["O", 0.7379, 0.6687, 0.9509], ["O", 0.5602, 0.2094, 0.867], ["O", 0.737, 0.0704, 0.8079], ["O", 0.0889, 0.9657, 0.3516], ["O", 0.7774, 0.8365, 0.3578], ["O", 0.6511, 0.3264, 0.4283], ["O", 0.335, 0.198, 0.9689]]}, "run_times": ["r²SCAN and HSE06 on the channel's crystal in our DFT code (8 atoms): 227 s on 16 vCPUs (AMD EPYC).", "melt, quench and vibrations of the glass with PET-MAD, 6 runs (102 atoms): 1,715 to 2,335 s each on 4 vCPUs (AMD EPYC).", "r²SCAN relaxation of the glass in our DFT code, 6 runs (102 atoms): 155 to 706 s each on 16 vCPUs (AMD EPYC, Intel Xeon).", "levels of the glass in our DFT code, once with HSE06 and twice with dielectric-dependent PBE0, 6 runs (102 atoms): 249 to 494 s each on 16 vCPUs (AMD EPYC, Intel Xeon).", "melt and quench of the insulator on the channel with PET-MAD, 10 runs (223 atoms): 534 to 1,314 s each on 16 vCPUs (AMD EPYC, Intel Xeon).", "r²SCAN relaxation of the stack in our DFT code, 10 runs (223 atoms): 188 to 430 s each on 16 vCPUs (AMD EPYC, Intel Xeon)."]}